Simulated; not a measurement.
{"formula": "Ti6FeIn2", "space_group": "Amm2", "property": "Bader charges", "method": {"name": "r²SCAN, with Bader's analysis of the density", "program": "our DFT code", "known_error": "In our tests on over 100 crystals, our DFT code's and VASP's mean charges of an element differed by 0.01 e in the median, and by about 0.3 e at most, in perchlorates, where our DFT code's match a calculation with all the electrons."}, "notes": ["Sites are numbered by element in the order of the structure's list, and are given only where an element's atoms differ by 0.05 e or more.", "A Bader charge is not an oxidation state: in a salt it's usually smaller, and in an alloy it also counts how the atoms share the space.", "Our own script averages the atoms' charges, and gives any maximum of the density on a bond between two like atoms of a non-metal or metalloid to those atoms.", "Electrons between the atoms, as in an electride, count as an atom's unless the density has a maximum there.", "The remaining notes are on the crystal's structure and ground state.", "r²SCAN puts the magnetic metals Cr, Fe and Co too low in energy beside many of their compounds, so one that has been made can seem unstable, most of all where that element is among its competing phases.", "r²SCAN can give a metal moments that are too large, or that the real one lacks, and can choose the wrong order."], "caution": "The crystal's structure or ground state is in some doubt; see the notes after the results.", "structure": {"cell": {"a": 3.112, "b": 13.496, "c": 7.577}, "sites": [["Ti", "2a", 0, 0, 0], ["Ti", "2b", 0.5, 0, 0.4175], ["Ti", "4d", 0, 0.1868, 0.463], ["Ti", "4e", 0.5, 0.1284, 0.7594], ["Fe", "2a", 0, 0, 0.6702], ["In", "4e", 0.5, 0.1613, 0.1453]], "relaxed_in": "r²SCAN", "starting_structure": "a calculated one from the Alexandria database"}, "values": {"mean_charges_e": {"Ti": 0.88, "Fe": -2.33, "In": -1.49}, "charges_of_unlike_sites_e": {"Ti1": 0.98, "Ti2": 0.96, "Ti3": 0.79, "Ti4": 0.9}, "mean_basin_volumes_Å3": {"Ti": 13.7, "Fe": 21.2, "In": 28.0}}, "ground_state": {"method": "r²SCAN", "program": "our DFT code", "energy_above_hull_meV_per_atom": 65, "magnetic_order": "antiferromagnetic"}, "notes_on_the_results": {"notes": ["The remaining notes are on the crystal's structure and ground state.", "The crystal's relaxation began in space group P-62m with 9 atoms in the primitive cell, and didn't keep that symmetry.", "Against the structure on which the magnetic orders were first compared, the lowest one's relaxation strains the crystal by up to 2.0% and shifts atoms by up to 0.18 Å."]}, "run_times": {"this_property": ["Our DFT code, r²SCAN single point with Bader charges (18 atoms, 512 k-points, spin-polarised): 1.7 min on 16 vCPUs (AMD EPYC)."]}}